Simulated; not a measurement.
{"material": "amorphous SiO₂/largely crystalline HfO₂ with an oxide layer of 50% Nb and 50% Tm", "family": "dipole layers between amorphous silica and largely crystalline hafnia", "design": {"dopant": "Tm", "codopant": "Nb", "share": 50}, "added_cations_1e14_per_cm2": {"Nb": 3.63, "Tm": 3.63}, "method": "Learned potentials made this structure. NEP89 quenched the two films, and PET-MAD relaxed them, and then, with every mass set to 25 u, melted the middle of the stack at 5000 K, held it at 3200 K for 4.5 ps, cooled it to 1400 K in 9 ps and then to 100 K, and relaxed it. r²SCAN in our DFT code at 500 eV (PAW, Γ point, dipole correction) then relaxed it for up to 12 steps, towards 0.12 eV/Å. Atoms tagged 0 stayed where the potentials put them, and those tagged 2 moved as one body. The undoped stacks' and crystalline oxides' values were calculated beforehand in our DFT code, with the same PAW files. A threshold shift is the vacuum step of a blank, which is the same stack with a layer of HfO₂, less this stack's. The learned potential is poor for open 4f shells, so it melted Lu in place of Tm, and only the DFT relaxation tells the two apart. There Tm is trivalent, with its 4f electrons held in the core, so their levels are left out of the gap.", "check_against_measurements": "This method missed its check: for six elements, differences between mean shifts were 0.32 V off, where 0.25 was allowed and predicting no change gives 0.44. That supports a large change's direction, and not its size. The other quantities are unchecked. No measured shift was compared for Nb. No measured shift was compared for Tm.", "limits": "There is no silicon channel, gate metal or fixed charge, and the layer was put at the interface by hand. The potentials have no explicit long-range electrostatics. PET-MAD's energies favour large dipoles more than r²SCAN's do, so it probably exaggerates differences between layers. The slab's free faces can set its gap. The melt's height is fixed by an assumed volume for each oxide, which the added thickness mostly repeats.", "note": "This is one small glass. Its step scatters from glass to glass by 0.6 to 1.2 V, depending on the layer, so only the mean of many is a prediction. A state's shares are as our DFT code divides it among the atoms, and another division would give other shares.", "caution": "Some of these results are doubtful; see the notes after them.", "zero_of_the_shifts": "The blank only adds HfO₂ to HfO₂, which should shift nothing, yet its vacuum step lies 0.26 ± 0.05 V from that of the stack with no layer, for an unknown cause. So the zero of these shifts is unsure by about that much, and those from the blank were mostly more negative than the measured ones. This layer's mean shift is negative from the blank and positive from the stack with no layer, so the calculation doesn't show which way it moves a threshold.", "threshold_shift_of_all_cells_V": {"mean": -0.153, "standard_error": 0.073, "cells": 128, "mean_from_the_stack_with_no_layer": 0.112}, "r2SCAN": {"vacuum_step_hafnia_less_silica_eV": -0.96, "slab_gap_eV": 3.763, "highest_filled_state_shares": {"O": 0.96, "Si": 0.0, "Hf": 0.04, "Tm": 0.0, "Nb": 0.0}, "lowest_empty_state_shares": {"O": 0.32, "Si": 0.01, "Hf": 0.02, "Tm": 0.01, "Nb": 0.64}, "threshold_shift_V": -0.663, "largest_force_left_eV_per_angstrom": 0.111, "dopants": {"Nb": {"effective_coordination_number": 4.48, "oxygen_bond_angstrom": 1.911, "share_of_its_oxygens_on_Si": 0.17, "share_of_its_oxygens_on_Hf": 0.44}, "Tm": {"effective_coordination_number": 5.77, "oxygen_bond_angstrom": 2.229, "share_of_its_oxygens_on_Si": 0.05, "share_of_its_oxygens_on_Hf": 0.67}}, "Si_O_Si_bridges": 46, "oxygens_on_one_Si": 4, "O_O_bonds": 0}, "structure_from_the_learned_potentials": {"cell_angstrom": [10.5, 10.5, 29.0], "elements": "O Si O Si O O O Si Si Si Si O O O O O O O Si O O O O O O O O Si Si O O O Si Si Si Si O O O O O Si O Si Si O O Si O O O Si Si Si O O Si O O O O O O O O O O Si Si O O Si O O O O Hf O Hf O Hf O O O O O O O Hf O O O O Hf O Hf Hf Hf Hf Hf O O O O O O O O Hf Hf O O O O O O O O Hf Hf O O Hf O Hf O O Hf O Hf O Hf O O Hf O Hf O Hf Hf O Hf O O O O O O Tm O O Tm O Nb Nb O O O O O Nb O O Nb Tm O O Tm", "tags": "111000110111011110001100110111010010110011110001111000000001000001000001122112111111121221121221221122221211112111222112122222222112112122121122111111111111111111111111", "positions_angstrom": [[7.973, 5.383, 11.895], [5.503, 3.504, 13.311], [6.817, 2.394, 9.896], [8.991, 2.382, 6.16], [5.299, 9.043, 7.059], [9.316, 6.219, 5.074], [2.025, 6.643, 16.576], [9.493, 1.056, 10.852], [4.609, 7.704, 7.642], [2.784, 8.445, 11.787], [6.565, 1.622, 11.356], [2.928, 1.674, 10.413], [9.418, 9.768, 7.421], [0.284, 2.012, 10.485], [6.994, 5.416, 9.533], [2.951, 7.003, 11.042], [4.125, 5.291, 9.465], [3.86, 3.095, 7.947], [1.38, 1.75, 6.519], [6.755, 5.609, 5.066], [2.269, 2.218, 16.552], [4.675, 7.819, 9.23], [10.026, 8.776, 5.073], [5.055, 3.831, 5.807], [5.648, 4.231, 11.817], [9.991, 10.234, 11.616], [8.08, 2.36, 7.514], [4.306, 6.666, 10.279], [9.383, 5.981, 11.369], [3.866, 8.445, 12.978], [10.437, 7.407, 7.271], [8.173, 1.44, 11.757], [5.292, 5.45, 5.74], [2.692, 6.386, 6.091], [3.906, 0.403, 10.172], [8.342, 5.941, 8.699], [5.544, 6.642, 11.356], [9.558, 5.648, 9.768], [0.071, 2.704, 6.432], [8.96, 0.892, 5.455], [1.905, 3.863, 9.395], [1.652, 2.259, 9.582], [10.378, 7.354, 14.519], [10.393, 8.738, 11.22], [9.948, 10.167, 5.923], [8.339, 5.241, 7.259], [8.464, 3.611, 5.241], [7.577, 1.492, 8.755], [9.328, 7.587, 11.602], [1.218, 8.474, 12.106], [4.124, 3.548, 14.087], [4.161, 2.634, 6.425], [5.199, 0.071, 7.574], [8.218, 5.172, 5.64], [0.951, 0.298, 5.92], [2.693, 2.35, 5.753], [10.4, 7.28, 5.64], [2.547, 5.174, 7.184], [3.906, 0.121, 8.552], [10.5, 8.664, 9.592], [8.208, 7.57, 8.54], [5.4, 6.366, 7.107], [3.919, 6.022, 5.056], [6.625, 0.3, 8.281], [1.715, 1.569, 8.082], [5.388, 0.553, 10.859], [4.995, 1.237, 6.448], [9.597, 8.398, 8.271], [3.162, 4.442, 8.512], [3.12, 7.67, 6.985], [1.366, 6.71, 5.239], [6.576, 5.352, 11.115], [7.002, 7.13, 13.728], [1.887, 9.756, 23.939], [1.888, 6.258, 23.944], [6.62, 6.0, 16.444], [4.136, 4.473, 19.769], [1.885, 2.755, 23.94], [6.841, 9.748, 18.29], [0.245, 6.326, 20.267], [4.186, 1.09, 19.802], [2.981, 2.812, 19.952], [0.281, 2.733, 20.299], [5.504, 6.242, 20.224], [4.204, 6.267, 14.975], [4.292, 4.508, 21.93], [0.354, 4.557, 18.37], [9.542, 4.513, 21.929], [3.038, 8.006, 23.515], [0.071, 9.77, 20.241], [1.329, 4.709, 14.814], [9.545, 8.006, 21.93], [2.984, 6.143, 20.06], [3.034, 1.006, 23.512], [6.813, 1.008, 22.126], [1.574, 6.288, 18.582], [0.452, 9.756, 22.41], [5.703, 6.257, 22.414], [4.187, 7.867, 19.851], [9.388, 8.033, 19.714], [9.538, 1.012, 21.927], [1.567, 4.508, 22.125], [9.578, 9.76, 23.878], [9.576, 2.76, 23.88], [8.236, 6.25, 19.994], [9.58, 6.258, 23.886], [8.057, 0.974, 18.352], [8.995, 5.921, 15.802], [0.682, 8.158, 16.117], [9.394, 4.545, 19.788], [6.817, 4.509, 22.124], [5.429, 7.927, 18.214], [8.244, 2.823, 20.043], [8.072, 4.536, 18.096], [4.288, 1.007, 21.93], [7.139, 6.257, 23.943], [4.329, 9.758, 23.888], [5.074, 9.735, 20.203], [6.847, 2.747, 18.605], [8.284, 1.008, 23.512], [2.753, 8.161, 18.542], [4.329, 6.255, 23.883], [8.288, 8.007, 23.514], [1.572, 8.007, 22.124], [3.034, 4.505, 23.514], [7.136, 2.76, 23.941], [6.819, 8.006, 22.126], [5.699, 2.759, 22.414], [7.138, 9.756, 23.94], [9.505, 1.0, 19.82], [4.001, 10.248, 16.917], [5.7, 9.756, 22.415], [5.47, 2.743, 20.294], [8.036, 9.613, 19.894], [0.449, 2.758, 22.411], [5.551, 4.4, 18.336], [8.286, 4.508, 23.513], [1.563, 1.007, 22.123], [1.513, 2.86, 18.532], [0.451, 6.258, 22.414], [2.4, 0.702, 18.754], [6.798, 6.187, 18.533], [4.294, 8.013, 21.933], [4.326, 2.757, 23.882], [10.438, 5.327, 12.395], [0.068, 7.689, 18.036], [7.929, 7.864, 18.036], [9.231, 3.763, 14.779], [3.159, 4.46, 15.718], [10.416, 1.668, 18.057], [5.599, 1.078, 18.392], [3.85, 8.022, 16.594], [2.324, 9.134, 15.606], [10.261, 5.362, 14.318], [2.301, 0.334, 16.857], [5.555, 8.525, 15.296], [7.435, 2.653, 16.528], [5.981, 2.034, 12.813], [2.859, 4.528, 18.017], [8.849, 0.75, 9.412], [5.208, 7.397, 13.895], [0.296, 10.186, 16.402], [6.585, 4.224, 14.322], [7.688, 4.416, 15.835], [9.054, 1.034, 16.501], [3.134, 9.655, 10.814], [7.739, 9.846, 16.423], [7.703, 7.753, 15.698]]}, "structure_after_r2SCAN": {"cell_angstrom": [10.5, 10.5, 29.0], "elements": "O Si O Si O O O Si Si Si Si O O O O O O O Si O O O O O O O O Si Si O O O Si Si Si Si O O O O O Si O Si Si O O Si O O O Si Si Si O O Si O O O O O O O O O O Si Si O O Si O O O O Hf O Hf O Hf O O O O O O O Hf O O O O Hf O Hf Hf Hf Hf Hf O O O O O O O O Hf Hf O O O O O O O O Hf Hf O O Hf O Hf O O Hf O Hf O Hf O O Hf O Hf O Hf Hf O Hf O O O O O O Tm O O Tm O Nb Nb O O O O O Nb O O Nb Tm O O Tm", "tags": "111000110111011110001100110111010010110011110001111000000001000001000001122112111111121221121221221122221211112111222112122222222112112122121122111111111111111111111111", "positions_angstrom": [[8.054, 5.32, 11.833], [5.561, 3.469, 13.298], [6.838, 2.375, 9.906], [8.991, 2.382, 6.16], [5.299, 9.043, 7.059], [9.316, 6.219, 5.074], [2.303, 6.61, 16.481], [9.514, 1.041, 10.844], [4.609, 7.704, 7.642], [2.836, 8.422, 11.785], [6.579, 1.582, 11.35], [2.935, 1.673, 10.411], [9.418, 9.768, 7.421], [0.291, 2.013, 10.477], [7.006, 5.392, 9.51], [2.991, 6.985, 11.025], [4.149, 5.27, 9.459], [3.86, 3.095, 7.947], [1.38, 1.75, 6.519], [6.755, 5.609, 5.066], [2.513, 2.238, 16.448], [4.708, 7.798, 9.23], [10.026, 8.776, 5.073], [5.055, 3.831, 5.807], [5.721, 4.19, 11.801], [10.046, 10.228, 11.603], [8.08, 2.36, 7.514], [4.348, 6.638, 10.277], [9.436, 5.993, 11.325], [3.956, 8.418, 12.931], [10.437, 7.407, 7.271], [8.187, 1.388, 11.755], [5.292, 5.45, 5.74], [2.692, 6.386, 6.091], [3.903, 0.392, 10.172], [8.342, 5.941, 8.699], [5.602, 6.602, 11.348], [9.59, 5.659, 9.723], [0.071, 2.704, 6.432], [8.96, 0.892, 5.455], [1.907, 3.864, 9.393], [1.66, 2.261, 9.581], [10.352, 7.428, 14.586], [10.437, 8.726, 11.203], [9.948, 10.167, 5.923], [8.339, 5.241, 7.259], [8.464, 3.611, 5.241], [7.589, 1.481, 8.752], [9.328, 7.602, 11.548], [1.256, 8.436, 12.094], [4.162, 3.552, 14.021], [4.161, 2.634, 6.425], [5.199, 0.071, 7.574], [8.218, 5.172, 5.64], [0.951, 0.298, 5.92], [2.693, 2.35, 5.753], [10.4, 7.28, 5.64], [2.547, 5.174, 7.184], [3.906, 0.121, 8.552], [10.529, 8.669, 9.572], [8.208, 7.57, 8.54], [5.4, 6.366, 7.107], [3.919, 6.022, 5.056], [6.625, 0.3, 8.281], [1.715, 1.569, 8.082], [5.393, 0.527, 10.847], [4.995, 1.237, 6.448], [9.597, 8.398, 8.271], [3.162, 4.442, 8.512], [3.12, 7.67, 6.985], [1.366, 6.71, 5.239], [6.636, 5.308, 11.096], [7.217, 7.017, 13.639], [2.175, 9.715, 23.852], [2.176, 6.218, 23.857], [6.842, 5.98, 16.367], [4.428, 4.44, 19.683], [2.174, 2.715, 23.853], [7.153, 9.703, 18.2], [0.543, 6.294, 20.18], [4.478, 1.051, 19.72], [3.281, 2.776, 19.858], [0.579, 2.69, 20.209], [5.802, 6.214, 20.123], [4.446, 6.301, 14.865], [4.58, 4.468, 21.843], [0.64, 4.532, 18.292], [9.83, 4.473, 21.842], [3.326, 7.966, 23.428], [0.369, 9.733, 20.151], [1.44, 4.735, 14.741], [9.834, 7.965, 21.844], [3.284, 6.12, 19.982], [3.323, 0.966, 23.426], [7.101, 0.968, 22.04], [1.872, 6.263, 18.522], [0.74, 9.716, 22.323], [5.991, 6.217, 22.328], [4.492, 7.843, 19.759], [9.677, 7.993, 19.636], [9.827, 0.972, 21.84], [1.855, 4.468, 22.038], [9.867, 9.72, 23.791], [9.865, 2.72, 23.793], [8.529, 6.206, 19.911], [9.868, 6.217, 23.799], [8.358, 0.926, 18.262], [9.201, 5.804, 15.82], [0.941, 8.152, 16.077], [9.675, 4.501, 19.699], [7.105, 4.469, 22.037], [5.731, 7.934, 18.116], [8.538, 2.775, 19.967], [8.339, 4.481, 18.016], [4.577, 0.967, 21.843], [7.428, 6.217, 23.856], [4.618, 9.718, 23.801], [5.361, 9.701, 20.134], [7.134, 2.687, 18.543], [8.572, 0.968, 23.425], [3.065, 8.137, 18.444], [4.618, 6.215, 23.796], [8.577, 7.966, 23.427], [1.86, 7.967, 22.037], [3.323, 4.465, 23.427], [7.424, 2.719, 23.854], [7.108, 7.966, 22.039], [5.987, 2.718, 22.327], [7.426, 9.716, 23.854], [9.807, 0.957, 19.725], [4.281, 10.293, 16.714], [5.988, 9.716, 22.328], [5.762, 2.694, 20.205], [8.331, 9.57, 19.81], [0.738, 2.718, 22.324], [5.842, 4.347, 18.251], [8.575, 4.468, 23.426], [1.852, 0.967, 22.036], [1.795, 2.829, 18.457], [0.74, 6.218, 22.327], [2.706, 0.68, 18.635], [7.094, 6.157, 18.448], [4.582, 7.973, 21.846], [4.614, 2.717, 23.795], [10.549, 5.42, 12.327], [0.382, 7.679, 17.981], [8.238, 7.817, 17.938], [9.312, 3.79, 14.547], [3.295, 4.534, 15.673], [10.693, 1.657, 17.963], [5.889, 1.009, 18.314], [4.151, 8.034, 16.481], [2.572, 9.108, 15.522], [10.369, 5.374, 14.26], [2.579, 0.345, 16.736], [5.835, 8.541, 15.146], [7.687, 2.597, 16.456], [6.002, 1.986, 12.803], [3.136, 4.517, 17.952], [8.862, 0.74, 9.407], [5.436, 7.409, 13.765], [0.579, 10.161, 16.376], [6.656, 4.131, 14.315], [7.846, 4.369, 15.775], [9.33, 1.0, 16.387], [3.123, 9.646, 10.803], [8.04, 9.803, 16.334], [8.009, 7.717, 15.571]]}, "notes_on_the_results": {"known_limit": "Where our DFT code holds a lanthanide's 4f shell in the core, it uses pslibrary's PAW files with an added f projector. That projector was set by agreement with VASP, so a repeat in VASP isn't wholly independent. "}, "run_times": ["melt and quench of 2 cells with the learned potential PET-MAD, 64 runs (168 atoms): 2,195 to 6,364 s each on 4 vCPUs (AMD EPYC, Intel Xeon).", "r²SCAN relaxation in our DFT code, 128 runs (168 atoms): 156 to 834 s each on 16 vCPUs (AMD EPYC, Intel Xeon).", "HSE06 single point in our DFT code, 4 runs (168 atoms): 662 to 961 s each on 16 vCPUs (AMD EPYC)."]}